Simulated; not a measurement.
{"material": "amorphous Ta₅₅Al₃₄Ba₁₁ oxide", "family": "optical oxide films and glasses", "design": {"base": "Ta", "second": "Ba", "second_percent": 11, "third": "Al", "third_percent": 34, "fourth": null, "fourth_percent": 0}, "nominal_atomic_percent": {"Al": 11.35, "Ba": 3.67, "O": 66.61, "Ta": 18.36}, "method": "One cell of this glass, which learned potentials quenched from the melt and DFT then relaxed. One cell's values scatter about the glass's. Springs kept the hot anions from pairing. So fast a quench leaves more disorder than a real glass has, and the composition may really crystallise or unmix. VASP then calculated the cells in r²SCAN+rVV10 at one k-point, without spin. A cell counts as relaxed if no force is over 0.15 eV/Å. A learned potential proposes how the ions follow a strain or a field, and directions in which it slides are pinned. That can leave one cell's modulus a fifth too high. The moduli are Voigt's averages, an upper bound. Neighbours are counted within 1.32 times the cation's usual distance to its three nearest anions, and their means are over the cations. The mean bond length averages each kind of bond's median. The formation energy is from the elements' crystals and molecules, whose runs had their own cutoff and k-meshes, with no correction. The electrons' responses are plain r²SCAN's. The spectrum is of independent electrons on a finer mesh, with the empty bands raised by HSE06's shift. Tauc's line is fitted where α is 30,000 to 200,000 per cm, and no gap is given where it ends well below the cells' lowest transitions. The index is at 633 nm, from ε∞ in a finite field, with that spectrum's dispersion.", "check_against_measurements": {"summary": "Against measurements on dense films and bulk glasses of oxides and oxynitrides, this method's mean error, and its root-mean-square error in a change, were: density 1% low and 5% (45 cases); Young's modulus 18% low and 21% (29 cases); index 1% high and 3% (34 cases); dielectric constant κ 3% low and 37% (76 cases); Tauc gap 13% low and 23% (31 cases, and 1 with no value). Over amorphous materials of all sorts, they were 1% high and 2% for 50 bond lengths, and 1% high and 13% for 53 coordination numbers. No formation energy or thermal conductivity was compared.", "properties": {"density": {"bar": "met", "least_change_taken_as_resolved": "12%"}, "Young's modulus": {"bar": "missed, with an error in a change of 21% (23% among films), against a bar of 11% and 64% for predicting no change", "least_change_taken_as_resolved": "26%"}, "refractive index": {"bar": "missed, with an error in a change of 4.1% among films, against a bar of 3.5% and 19% for predicting no change", "least_change_taken_as_resolved": "7%"}, "dielectric constant κ": {"bar": "missed, with an error in a change of 37% (45% among films), against a bar of 15% and 90% for predicting no change", "least_change_taken_as_resolved": "57%"}, "Tauc gap": {"bar": "missed, with an error in a change of 23%, against a bar of 9% and 39% for predicting no change", "least_change_taken_as_resolved": "26%"}, "mean bond length": {"bar": "missed, with an error in a change of 2.7% among films, against a bar of 2% and 22% for predicting no change", "least_change_taken_as_resolved": "4%"}, "mean coordination number": {"bar": "missed, with an error in a change of 13% (15% among films), against a bar of 10% and 69% for predicting no change", "least_change_taken_as_resolved": "17%"}}}, "atoms_in_the_cell": {"Al": 12, "Ba": 4, "O": 67, "Ta": 18}, "density_g_per_cm3": 5.734, "youngs_modulus_gpa": 67.888, "mean_coordination": 5.353, "mean_bond_length_angstrom": 2.081, "formation_energy_ev_per_atom": -3.117, "static_dielectric_constant": 11.723, "refractive_index": 1.843, "tauc_gap_ev": 4.822, "bulk_modulus_gpa": 47.769, "shear_modulus_gpa": 26.873, "electronic_dielectric_constant": 3.293, "hse06_gap_between_levels_at_gamma_ev": 3.895, "failures": [], "structure_from_the_learned_potential": {"cubic_cell_side_angstrom": 11.523, "positions_angstrom": {"Al": [[3.569, 9.683, 9.494], [2.329, 7.338, 7.62], [6.123, 1.841, 1.114], [0.519, 1.87, 11.371], [5.689, 4.105, 5.105], [1.765, 10.573, 0.32], [7.535, 1.888, 6.427], [9.509, 2.469, 8.078], [10.212, 3.812, 1.401], [1.065, 1.828, 8.296], [3.401, 8.848, 1.807], [5.208, 4.934, 0.63]], "Ba": [[1.833, 3.219, 5.444], [4.165, 1.711, 9.925], [10.579, 9.992, 9.267], [2.109, 10.532, 6.017]], "O": [[9.394, 5.016, 0.395], [7.741, 8.115, 2.179], [10.983, 4.474, 9.835], [0.352, 9.58, 0.02], [9.83, 6.346, 8.158], [0.119, 4.673, 1.986], [6.208, 4.877, 6.57], [2.777, 7.046, 5.825], [5.11, 8.679, 1.695], [9.585, 10.893, 4.964], [2.554, 8.991, 8.25], [5.712, 10.386, 3.591], [1.8, 5.564, 3.428], [8.332, 3.449, 7.169], [4.096, 4.668, 4.677], [2.373, 2.797, 2.484], [5.951, 2.319, 5.399], [5.304, 7.14, 4.033], [7.341, 9.976, 7.626], [0.368, 1.233, 4.75], [6.337, 1.471, 2.938], [10.879, 7.77, 4.497], [4.651, 11.151, 6.059], [4.974, 5.58, 10.538], [9.394, 11.292, 11.133], [9.474, 6.12, 2.769], [8.655, 1.962, 4.92], [1.716, 6.112, 8.808], [5.351, 3.247, 0.466], [11.225, 5.418, 5.238], [4.022, 6.688, 7.982], [11.37, 11.148, 7.032], [2.821, 10.846, 10.536], [7.063, 0.049, 5.644], [6.791, 0.989, 11.226], [4.385, 1.037, 1.188], [6.89, 6.884, 8.281], [11.106, 7.184, 10.46], [11.129, 2.393, 7.339], [1.677, 5.811, 0.07], [8.515, 7.189, 11.061], [0.581, 7.566, 7.064], [9.622, 3.508, 3.001], [6.366, 1.422, 7.85], [9.597, 8.73, 6.749], [0.492, 1.164, 9.802], [8.951, 0.985, 7.237], [0.248, 7.427, 1.978], [8.118, 4.902, 9.348], [4.715, 10.88, 8.821], [10.477, 2.315, 0.526], [1.61, 3.34, 0.017], [1.955, 3.339, 8.887], [1.372, 0.74, 0.918], [6.934, 4.231, 3.841], [2.278, 1.265, 7.22], [4.814, 8.523, 9.985], [2.912, 8.0, 3.224], [2.671, 10.484, 1.939], [7.954, 2.4, 1.412], [9.033, 2.26, 9.706], [7.415, 8.81, 4.808], [3.616, 0.83, 3.975], [2.588, 8.394, 0.326], [3.787, 5.254, 1.681], [6.67, 5.666, 1.312], [8.688, 6.168, 5.957]], "Ta": [[8.667, 1.387, 11.275], [8.345, 9.866, 5.936], [10.522, 7.031, 6.32], [7.791, 5.391, 7.377], [5.266, 6.905, 9.253], [0.795, 7.72, 0.269], [5.51, 0.518, 4.459], [5.906, 11.211, 7.485], [2.918, 0.949, 2.198], [3.433, 6.488, 4.24], [1.288, 4.752, 9.914], [10.537, 0.779, 5.9], [11.218, 6.211, 3.494], [2.054, 4.519, 1.645], [9.557, 5.861, 10.002], [8.274, 6.499, 1.283], [7.985, 2.794, 3.382], [6.213, 8.542, 3.186]]}}, "structure_relaxed_by_dft": {"cubic_cell_side_angstrom": 11.464, "positions_angstrom": {"Al": [[3.561, 9.653, 9.469], [2.348, 7.299, 7.568], [6.062, 1.845, 1.158], [0.494, 1.87, 11.302], [5.665, 4.09, 5.075], [1.707, 10.554, 0.302], [7.523, 1.867, 6.412], [9.5, 2.449, 8.038], [10.112, 3.793, 1.402], [1.077, 1.782, 8.25], [3.387, 8.8, 1.747], [5.155, 4.97, 0.695]], "Ba": [[1.826, 3.211, 5.446], [4.235, 1.781, 9.86], [10.398, 9.93, 9.197], [2.103, 10.438, 5.976]], "O": [[9.297, 4.98, 0.378], [7.773, 8.173, 2.137], [10.912, 4.395, 9.773], [0.323, 9.534, 11.445], [9.785, 6.22, 8.076], [0.099, 4.647, 1.936], [6.138, 4.834, 6.567], [2.813, 7.018, 5.777], [5.102, 8.684, 1.665], [9.548, 10.81, 4.906], [2.581, 8.95, 8.203], [5.693, 10.337, 3.585], [1.758, 5.516, 3.417], [8.33, 3.428, 7.117], [4.069, 4.611, 4.627], [2.359, 2.793, 2.477], [5.967, 2.313, 5.371], [5.301, 7.085, 3.977], [7.375, 9.933, 7.653], [0.404, 1.197, 4.682], [6.303, 1.459, 2.947], [10.822, 7.721, 4.462], [4.645, 11.088, 6.076], [4.94, 5.569, 10.528], [9.294, 11.217, 11.112], [9.408, 6.085, 2.743], [8.667, 1.922, 4.916], [1.704, 6.064, 8.721], [5.296, 3.279, 0.573], [11.161, 5.356, 5.214], [4.024, 6.64, 7.961], [11.31, 11.071, 6.981], [2.797, 10.826, 10.487], [7.043, 0.049, 5.652], [6.709, 1.018, 11.183], [4.334, 1.038, 1.203], [6.888, 6.887, 8.214], [11.04, 7.113, 10.359], [11.108, 2.379, 7.272], [1.685, 5.772, 0.052], [8.455, 7.165, 10.959], [0.606, 7.525, 7.002], [9.583, 3.49, 3.021], [6.349, 1.445, 7.836], [9.565, 8.659, 6.733], [0.434, 1.144, 9.74], [8.939, 0.956, 7.218], [0.237, 7.373, 1.928], [8.015, 4.862, 9.3], [4.723, 10.851, 8.837], [10.397, 2.307, 0.522], [1.601, 3.314, 0.006], [1.963, 3.288, 8.84], [1.308, 0.747, 0.931], [6.907, 4.24, 3.823], [2.297, 1.229, 7.183], [4.828, 8.5, 9.942], [2.898, 7.942, 3.158], [2.623, 10.414, 1.909], [7.91, 2.406, 1.426], [8.967, 2.248, 9.65], [7.362, 8.75, 4.807], [3.58, 0.808, 3.985], [2.589, 8.335, 0.26], [3.747, 5.317, 1.752], [6.601, 5.731, 1.361], [8.624, 6.15, 5.873]], "Ta": [[8.6, 1.39, 11.228], [8.316, 9.807, 5.923], [10.477, 6.964, 6.284], [7.75, 5.368, 7.317], [5.273, 6.876, 9.224], [0.79, 7.681, 0.219], [5.465, 0.502, 4.474], [5.921, 11.151, 7.504], [2.859, 0.931, 2.21], [3.439, 6.439, 4.174], [1.281, 4.713, 9.845], [10.493, 0.769, 5.826], [11.161, 6.162, 3.465], [2.029, 4.5, 1.635], [9.481, 5.791, 9.948], [8.23, 6.521, 1.272], [7.936, 2.771, 3.401], [6.216, 8.507, 3.148]]}}, "run_times": ["melt and quench on the learned potential PET-MAD-S 1.6 (with VASP's single points, to correct its pressure), 6 runs (99 to 102 atoms): 6,246 to 14,477 s each on 4 vCPUs (AMD EPYC).", "r²SCAN+rVV10 relaxation in VASP, 6 runs (99 to 102 atoms): 476 to 2,094 s each on 16 vCPUs (AMD EPYC, Intel Xeon).", "r²SCAN response to a field in VASP, 4 runs (99 to 102 atoms): 2,259 to 3,225 s each on 16 vCPUs (AMD EPYC).", "r²SCAN+rVV10 force constants in VASP, 4 runs (99 to 102 atoms): 674 to 1,006 s each on 16 vCPUs (AMD EPYC, Intel Xeon).", "r²SCAN+rVV10 elastic constants in VASP, 6 runs (99 to 102 atoms): 828 to 1,656 s each on 16 vCPUs (AMD EPYC, Intel Xeon).", "HSE06 levels in VASP, 4 runs (99 to 102 atoms): 289 to 474 s each on 16 vCPUs (AMD EPYC, Intel Xeon).", "r²SCAN optical spectrum in VASP, 4 runs (99 to 102 atoms): 721 to 909 s each on 16 vCPUs (AMD EPYC, Intel Xeon)."]}